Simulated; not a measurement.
{"formula": "Sr4Ti3IrO12", "space_group": "P4/m", "property": "surface energy and band edges", "of": {"face": "(0 0 1)", "terminations": ["Ti2O4, with Sr2O2 at 1.94 Å beneath it as cut", "Sr2O2, with TiIrO4 at 2.01 Å beneath it as cut"]}, "method": {"name": "r²SCAN on a slab, with HSE06 for the band edges that are marked so", "program": "dft", "known_error": "Magnets with a gap are untested, and on ten faces of other crystals ionisation energies were on average 0.8 eV too low in r²SCAN and 0.4 eV off in HSE06, and up to 1.7 and 1.1 too low."}, "notes": ["The slab was started in the crystal's magnetic order, and no other was tried at the face.", "The band edges given are the crystal's own.", "The surface stress is rough: in our test on one face of a metal, it went from 0.8 to 1.9 N/m with the mesh and the thickness.", "The moments are sizes, for each element's outermost atoms, however deep those lie. Each is within a sphere whose radius is about 0.4 of its atom's shortest bond, so a change in that bond at the face changes the value by that alone.", "The cut breaks 26.4 Sr–O (2.64 to 2.85 Å) and 6.6 Ti–O (1.93 to 1.97 Å) bonds per nm², for the two new faces together.", "The slab's two sides differ, so its energy and stress are their means, and any pair of numbers is in the order of the terminations.", "The slab's atoms weren't shaken in DFT, so any distortion that orders the orbitals at the face may have been missed. In our tests with a U on six faces whose ions have a choice of orbitals, shaking lowered two surface energies, by 12 and 23%.", "The slab is bare and stoichiometric. A learned potential (PET-OMat) chose its cut and starting positions, from which r²SCAN relaxed it, with its middle held. A reconstruction may have been missed.", "The remaining notes are on the crystal's structure and ground state.", "The ground state's band edges weren't searched for again with spin–orbit coupling, so its gap with that may be too wide. The ground state's two gaps alone don't show whether spin–orbit coupling has inverted the bands.", "With spin–orbit coupling a gap in r²SCAN is usually too narrow, unless the bands are inverted, so it needn't be nearer the real one than the gap without.", "The magnetic orders were compared without spin–orbit coupling, which is strong on Ir, and can change which is lowest.", "r²SCAN can choose the wrong magnetic order, or give one to a crystal that really has none."], "caution": "Some of these results are doubtful; see the notes after them.", "values": {"mean_surface_energy_J_per_m2": 1.24, "ionisation_energy_eV": [5.51, 2.73], "electron_affinity_eV": [5.22, 2.44], "ionisation_energy_hse06_eV": [6.08, 3.52], "electron_affinity_hse06_eV": [4.53, 1.97], "work_function_eV": [5.32, 2.54], "mean_tensile_surface_stress_averaged_over_directions_N_per_m": 1.0, "outer_atoms_move_out_from_slab_middle_A": [{"O": -0.03, "Ti": -0.13}, {"O": -0.01, "Sr": -0.25}], "moment_within_spheres_of_topmost_atoms_μB": [{"Ir": 0.36}, {"Ir": 0.38}], "their_moment_within_spheres_in_the_crystal_μB": [{"Ir": 0.37}, {"Ir": 0.37}]}, "structure": {"cell": {"a": 5.506, "c": 7.903}, "sites": [["Sr", "4i", 0, 0.5, 0.2444], ["Ti", "1a", 0, 0, 0], ["Ti", "1b", 0, 0, 0.5], ["Ti", "1c", 0.5, 0.5, 0], ["Ir", "1d", 0.5, 0.5, 0.5], ["O", "2g", 0, 0, 0.2496], ["O", "2h", 0.5, 0.5, 0.2441], ["O", "4j", 0.2306, 0.2676, 0], ["O", "4k", 0.2246, 0.7278, 0.5]], "relaxed_in": "r²SCAN", "starting_structure": "a calculated one from the Open Quantum Materials Database", "slab": {"atoms": 120, "thickness_A": 23.7, "surface_cell": {"a": 7.79, "b": 7.79, "gamma": 90.0}}}, "ground_state": {"method": "r²SCAN", "program": "dft", "energy_above_hull_meV_per_atom": 0, "magnetic_order": "antiferromagnetic"}, "notes_on_the_results": {"notes": ["Those differ slightly, which adds to the error of any difference between the runs, and can by itself fail a check.", "The slab has no gap. That may be because its faces have states of their own or charge passes between them, but also because its d or f electrons have filled other orbitals than in the crystal, so all its values are doubtful.", "HSE06 was run on a mesh that is coarse for a slab with no gap, so its band edges are less sure.", "The values leave out spin–orbit coupling, which takes the crystal's gap from 0.29 to 0.12 eV, and can move both band edges. If it inverts the bands, the real face may have states that cross the gap.", "The remaining notes are on the crystal's structure and ground state.", "The crystal's relaxation began in space group P-1 with 20 atoms in the primitive cell, and ended within 0.03 Å of the higher symmetry of space group P4/m.", "Without a U, the gap in r²SCAN of a compound with moments on an open d shell can be several times too narrow.", "Spin–orbit coupling takes the ground state's largest spin moment from 0.37 to 0.09 μB."]}, "run_times": {"this_property": ["The learned potential PET-OMat, first guess at the structure, which DFT may not use (40 atoms): 8 s on 4 vCPUs (AMD EPYC).", "The learned potential PET-OMat, screening and relaxations of candidate slabs, 4 runs: from 2.3 min (at most 96 atoms, 1 face) to 17 min (at most 200 atoms, 9 faces) on 16 vCPUs (AMD EPYC), summing to 25 min.", "r²SCAN single point, 16 runs (spin-polarised): from 67 s (40 atoms, 84 k-points) to 30 min (120 atoms, 16 k-points, cell with vacuum) on 16 vCPUs (Intel Xeon), summing to 2.2 h.", "r²SCAN relaxation in a fixed cell, 7 runs (spin-polarised, cell with vacuum): from 5.8 min (120 atoms, 6 k-points, 7 steps) to 23 min (120 atoms, 25 k-points, 6 steps) on 16 vCPUs (Intel Xeon), summing to 88 min.", "HSE06 single point with band energies (40 atoms, 16 k-points, bands at 4 k-points, spin-polarised): 2.1 min on 32 vCPUs (AMD EPYC).", "r²SCAN single point with band energies, 4 runs (spin-polarised): from 26 s (40 atoms, 16 k-points, bands at 1 k-point) to 34 min (120 atoms, 16 k-points, bands at 20 k-points, cell with vacuum) on 16 vCPUs (Intel Xeon), summing to 47 min.", "HSE06 single point, 2 runs (80 atoms, 9 k-points, spin-polarised, cell with vacuum): 12 to 20 min each on 16 vCPUs (Intel Xeon).", "HSE06 single point (80 atoms, 6 k-points, spin-polarised, cell with vacuum): 1.8 h on 32 vCPUs (Intel Xeon).", "Together these used 146 vCPU-hours.", "These runs were for 3 cuts of its faces together."]}}